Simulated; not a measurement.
{"formula": "Y6AlS5", "space_group": "C2/m", "property": "electric field gradients and quadrupole couplings", "method": {"name": "r²SCAN", "program": "dft", "known_error": "In our tests on 74 crystals, 83 quadrupole couplings of various elements lay typically 10% from the measured ones, and within 25% four times in five, though small ones can be far off."}, "caution": "Some of these results are doubtful; see the notes after them.", "structure": {"cell": {"a": 6.904, "b": 11.919, "c": 6.877, "beta": 109.45}, "sites": [["Y", "4i", 0.2518, 0, 0.75], ["Y", "8j", 0.2489, 0.3325, 0.7492], ["Al", "2a", 0, 0, 0], ["S", "2d", 0, 0.5, 0.5], ["S", "4g", 0, 0.3335, 0], ["S", "4h", 0, 0.167, 0.5]], "relaxed_in": "r²SCAN", "starting_structure": "a calculated one from the Alexandria database"}, "values": {"sites": null}, "ground_state": {"method": "r²SCAN", "program": "dft", "energy_above_hull_meV_per_atom": 34, "magnetic_order": "none"}, "notes_on_the_results": {"notes": ["The gradients are for atoms at rest. Vzz is the tensor's principal value of largest size, in 10²¹ V/m², and η its asymmetry. C_Q is the size of eQVzz/h, for ²⁷Al, which has spin 5/2 and Q = +146.6 mb (Stone, IAEA, INDC(NDS)-0833, 2021). A site's number counts its element's sites in the structure's order. None is given as a value, since a gradient at Al didn't settle.", "The gradient at Al didn't settle, since its Vzz of about +0.15 changes by 0.05 on a coarser mesh of k-points.", "Vzz at other sites: Y1 −4.96, Y2 −5.09, S1 −1.58, S2 +1.06, S3 −0.93.", "At another element's site that isn't called unsure, a coarser mesh of k-points may change the gradient by up to a quarter, or by 0.04 × 10²¹ V/m² where it is small."]}, "run_times": {"this_property": ["r²SCAN single point with electric field gradients, 2 runs (12 atoms): 8 s (7×7×7 k-mesh) and 20 s (720 k-points) on 16 vCPUs."]}}